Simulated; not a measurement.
{"formula": "TiMnP", "space_group": "P-62m", "property": "Bader charges", "method": {"name": "r²SCAN, with Bader's analysis of the density", "program": "our DFT code", "known_error": "In our tests on over 100 crystals, our DFT code's and VASP's mean charges of an element differed by 0.01 e in the median, and by about 0.3 e at most, in perchlorates, where our DFT code's match a calculation with all the electrons."}, "notes": ["Sites are numbered by element in the order of the structure's list, and are given only where an element's atoms differ by 0.05 e or more.", "A Bader charge is not an oxidation state: in a salt it's usually smaller, and in an alloy it also counts how the atoms share the space.", "Our own script averages the atoms' charges, and gives any maximum of the density on a bond between two like atoms of a non-metal or metalloid to those atoms.", "Electrons between the atoms, as in an electride, count as an atom's unless the density has a maximum there.", "The remaining notes are on the crystal's structure and ground state.", "r²SCAN can give a metal moments that are too large, or that the real one lacks, and can choose the wrong order."], "caution": "The crystal's structure or ground state is in some doubt; see the notes after the results.", "values": {"mean_charges_e": {"Ti": 1.38, "Mn": 0.24, "P": -1.62}, "charges_of_unlike_sites_e": {"P1": -1.49, "P2": -1.68}, "mean_basin_volumes_Å3": {"Ti": 9.6, "Mn": 11.6, "P": 17.5}}, "structure": {"cell": {"a": 6.261, "c": 3.424}, "sites": [["Ti", "3f", 0.411, 0, 0], ["Mn", "3g", 0.7501, 0, 0.5], ["P", "1a", 0, 0, 0], ["P", "2d", "1/3", "2/3", 0.5]], "relaxed_in": "r²SCAN", "starting_structure": "a calculated one from the Materials Project"}, "ground_state": {"method": "r²SCAN", "program": "our DFT code", "energy_above_hull_meV_per_atom": 34, "magnetic_order": "ferrimagnetic"}, "notes_on_the_results": {"notes": ["The remaining notes are on the crystal's structure and ground state.", "The crystal lies 34 meV per atom above another structure of this formula, one built by analogy with a form of TiVP, in space group Pnma.", "A non-collinear magnetic order, of which none was calculated, is likely to be lower.", "In its magnetic order, a distortion shifts atoms by up to 0.01 Å, which is averaged out in the structure that is given."]}, "run_times": {"this_property": ["Our DFT code, r²SCAN single point with Bader charges (9 atoms, 896 k-points, spin-polarised): 68 s on 16 vCPUs (AMD EPYC)."]}}